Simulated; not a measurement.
{"formula": "Mg8InGa2", "space_group": "P-1", "property": "plasma frequency and Fermi velocity", "method": {"name": "r²SCAN", "program": "The DFT code and BoltzTraP2 26.3.1", "known_error": "In our tests on 28 metals, its plasma frequencies missed the measured ones by 13% in the median and were mostly too high, most of all in the magnets Fe and FeSn, at 1.7 and 2.6 times the measured."}, "notes": ["BoltzTraP2 interpolated the bands from 10099 irreducible k-points. The sums over the Fermi surface are at 300 K, without spin–orbit coupling. The plasma frequency is Drude's, unscreened. All electrons are taken to have one mean free path λ, which isn't calculated. Correlations that make electrons heavier are left out."], "values": {"plasma_frequency_eV": 6.24, "rms_fermi_velocity_1e5_m_per_s": 9.43, "resistivity_times_mean_free_path_1e-16_ohm_m2": 12.7, "lowest_plasma_frequency_eV": 5.86, "highest_plasma_frequency_eV": 6.73, "resistivity_times_mean_free_path_along_best_axis_1e-16_ohm_m2": 11.4, "resistivity_times_mean_free_path_along_worst_axis_1e-16_ohm_m2": 14.0}, "structure": {"cell": {"a": 5.32, "b": 5.355, "c": 8.292, "alpha": 91.51, "beta": 96.95, "gamma": 99.25}, "sites": [["Mg", "2i", 0.0866, 0.1751, 0.366], ["Mg", "2i", 0.2706, 0.5401, 0.0907], ["Mg", "2i", 0.3632, 0.7205, 0.4512], ["Mg", "2i", 0.4445, 0.9117, 0.814], ["In", "1a", 0, 0, 0], ["Ga", "2i", 0.1924, 0.3749, 0.7201]], "relaxed_in": "r²SCAN", "starting_structure": "a calculated one from the Alexandria database"}, "ground_state": {"method": "r²SCAN", "program": "dft", "energy_above_hull_meV_per_atom": 68, "magnetic_order": "none"}, "notes_on_the_results": {"notes": ["The plasma frequency is 6.73 eV at 10° from [011], 6.09 at 11° from [110] and 5.86 at 13° from [1−11], with a root mean square of 6.24. On their own k-mesh, these sums have 0.35 states per eV and atom at the Fermi level.", "The resistivity times λ is 11.4 × 10⁻¹⁶ Ω m² at 7° from [011], 13.0 at 10° from [110] and 14.0 at 12° from [1−11], with a harmonic mean of 12.7."]}, "run_times": {"this_property": ["r²SCAN single point with band energies, 14 runs (11 atoms, 216 k-points): from 16 s (bands at 320 k-points) to 68 s (bands at 1,276 k-points) on 16 vCPUs (Intel Xeon), summing to 9.4 min.", "BoltzTraP2, band interpolation and Boltzmann transport, 3 runs (11 atoms, 6 bands): from 9 s (170 irreducible k-points) to 14 s (1,276 irreducible k-points) on 4 vCPUs (Intel Xeon), summing to 34 s.", "BoltzTraP2, band interpolation and Boltzmann transport, 2 runs (11 atoms, 6 bands): 39 s (3,650 irreducible k-points) and 4.7 min (10,099 irreducible k-points) on 32 vCPUs (AMD EPYC).", "Together these used 5.4 vCPU-hours."]}}